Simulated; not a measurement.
{"formula": "DySe", "space_group": "Fm-3m", "property": "barrier to an atom's migration", "of": {"atom": "Se", "mechanism": "interstitial", "path": "the easiest"}, "method": {"name": "r²SCAN in a supercell, on paths from nudged elastic bands in the learned potential PET-OMat", "program": "Our DFT code, with UPET 0.3.1 and ASE 3.30 for the paths", "known_error": ""}, "notes": ["The barrier is the least energy, above the lowest form of one isolated interstitial, at which the hops that were found join into an endless path. The energy to make the interstitial, its binding to other defects, and zero-point motion are left out.", "The supercell has 54 atoms and repeats every 12.2 Å, with the crystal's lattice held. The interstitial is neutral, since the crystal is a metal.", "The potential's own figures and the hops' lengths come from structures that the learned potential PET-OMat relaxed and DFT didn't. The potential was trained on PBE.", "The search follows a limited number of forms and hops, and can miss a lower path.", "Fixed settings of the search for hops, unless a run says otherwise: BFGS relaxes the defect's forms to 0.015 eV/Å or for 150 steps, whichever comes first. Each hop is first relaxed halfway along, in up to 5 of the roomiest ways past the atoms in between. Only hops that may bear on a barrier, and a few more, get a band, by one of those ways. Another way gets one only if its middle lies below that band's top, so a lower way can be missed. A band starts with 5 to 9 images between its ends, and has springs of 1 eV/Å² and the improved tangent. FIRE moves it to 0.3 eV/Å or for 25 steps, and then, with its top image climbing and looser limits for the others, to 0.04 eV/Å or for 80 steps. A band that passes a resting place is split there. A top image that hasn't settled is then moved on its own, by BFGS. A hop is given up if its ends relax to other places, if over 0.12 eV/Å is left on its top image, or if an atom jumps over 2.2 Å between images. In a larger cell BFGS relaxes each form and saddle to 0.01 eV/Å or for 110 steps, with a saddle kept from moving along its unstable mode, or along its band if none is found. It counts as lost there if its fastest atom's distance to one of its 4 nearest neighbours changes by over 0.3 Å. Any band still running 120 minutes into the search is stopped, and so is any relaxation at 180 minutes.", "Fixed settings of the denser bands in PET-OMat: up to 12 hops that still have no saddle, and may decide the easiest path or the barrier that was asked for, get such bands from two starts, and keep the lower. Those have 7 to 35 images between their ends, whatever number the run has set, and springs of 5 eV/Å². FIRE moves them whole for up to 250 steps, and only then do their top images climb, by BFGS. They are given up 220 minutes into the search, and in this potential the search's other two limits on time are 180 minutes longer than usual.", "Fixed settings of DFT's correction of a hop: it takes up to 10 quasi-Newton steps, which start from the potential's force constants and move no atom over 0.2 Å. They end once the next is predicted to change the energy by under 0.02 eV, or 0.06 after the last that is allowed, and that change is added. A saddle whose first forces reach 0.15 eV/Å (rms) is also tested by a step off it, if any step is left.", "The remaining notes are on the crystal's structure and ground state.", "Dy is calculated as trivalent, with its 4f electrons held in the core, so their moment and levels are left out. Its PAW file is pslibrary's, regenerated with an added f projector that was set by agreement with VASP."], "structure": {"cell": {"a": 5.732}, "sites": [["Dy", "4a", 0, 0, 0], ["Se", "4b", 0.5, 0.5, 0.5]], "relaxed_in": "r²SCAN", "starting_structure": "a calculated one from the Materials Project"}, "values": {"barrier_eV": 0.32, "path_crosses_the_crystal": "in all three directions", "hops_calculated_in_DFT": [{"between": "form A and form B", "atoms_move_by_Å": [1.46, 1.01], "saddle_above_the_lowest_form_eV": 0.32}], "energy_above_the_lowest_form_eV": {"form A": 0.0, "form B": 0.32}, "neighbours_of_the_atom_that_moves_farthest": {"at_the_limiting_saddle": "3 Dy at 2.65 Å and 4 Se at 2.89 to 3.25 Å", "nearest_other_atom_there": "Dy at 3.27 Å", "nearest_Dy_there_had_they_not_moved": "2.37 Å", "nearest_Dy_when_it_is_on_its_lattice_site": "6 at 2.87 Å"}, "by_the_learned_potential_alone": {"barrier_without_size_correction_eV": 0.18, "energies_along_the_limiting_hop_without_size_correction_eV": [0.0, 0.01, 0.04, 0.09, 0.15, 0.18, 0.13], "limiting_hop_bows_by_Å": 0.0}}, "ground_state": {"method": "r²SCAN", "program": "our DFT code", "energy_above_hull_meV_per_atom": 0, "magnetic_order_without_4f_moments": "none"}, "notes_on_the_results": {"notes": ["As the potential relaxes it in this supercell, without DFT, the interstitial can rest in several forms. Form A is at (0.25, 0.25, 0.25), with 4 Dy at 2.65 Å and 4 Se at 2.91 Å. Form B, which is 0.13 eV higher, is a pair of Se atoms 2.94 Å apart, in place of one on a site of Se.", "For the interstitial, DFT's energy is that of a structure which the potential relaxed and DFT didn't, since DFT's forces on it were already small.", "The barrier isn't corrected for the strain between the defect and its periodic copies, which is often worth 0.1 eV. The potential's correction, from a cell of 324 atoms (21.1 Å), wasn't applied, since it would cancel over half of the barrier: it is −0.17 eV. With the larger cell's energies, the potential's own barrier would go from 0.18 to 0.07 eV. No elastic band was run there, and its forms and saddles were only relaxed again, so one of them may have turned into another.", "On the potential's interstitial and saddle, r²SCAN found forces of 0.08 eV/Å (rms). Relaxing the saddle in r²SCAN moved atoms by up to 0.14 Å. That took 1 step for the saddle.", "Of 2 candidate hops, the potential has a finished band for 1. Those with no finished band include one from form B to form B, in which the interstitial only turns in place, 2 atoms moving by 1.71 and 1.69 Å, whose roughly relaxed middle lies at 0.86 eV.", "In the supercell the potential has 0.18 eV for the saddle that limits its own easiest path, and on the same structures, with no atom moved, a second potential, MACE-MPA-0, has 0.18 eV."]}, "run_times": {"this_property": ["The learned potential PET-OMat, relaxations and nudged elastic bands for an interstitial's hops, then single points of the smaller cell in MACE-MPA-0 (55 atoms, at least 1 path, minima and saddles relaxed again with 325 atoms): 50 s on 16 vCPUs (Intel Xeon).", "The learned potential PET-OMat, finite-difference Hessian to precondition DFT's steps, 3 runs (55 atoms): 44 to 46 s each on 4 vCPUs (AMD EPYC), summing to 2.3 min.", "Our DFT code, r²SCAN single point, 5 runs (55 atoms, 4×4×4 k-mesh): 54 s to 2.0 min each on 16 vCPUs, summing to 6.3 min.", "Together these used 2.1 vCPU-hours."]}}